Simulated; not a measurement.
{"formula": "Ti2NiPdAu2Al2", "space_group": "P-4m2", "property": "orbital make-up of the electronic states", "method": {"name": "r²SCAN, with Löwdin's projections of the states", "program": "our DFT code", "known_error": "In our tests on 61 crystals, our DFT code and VASP agreed within 0.05 eV on a centre and 1 point on a share nine times in ten, but another choice of orbitals often changes a share by 10 to 60% of itself, and typically moves a centre by 0.1 eV, or by 0.3 for an early metal's d and 0.7 for a metal's p."}, "notes": ["Our DFT code projects the states on free atoms' orbitals, made orthogonal by Löwdin's method, and our own script averages over energy, so counts and shares are approximate.", "A shell's centre is the mean energy of the middle 80% of its filled states, over all its element's atoms, and its marks are the means around their 10% and 90% points. Its count includes its share of the bonds, so a formally empty shell has one too.", "Energies are from the Fermi level, and states are counted down to −12 eV, or −17 for Ti 3d and Al 3p. A shell may have gaps between its marks, so its centre is a mean and needn't be a level. Weight in a distant band can pull a mark far out, and the centre too.", "Densities of states are of both spins, and are converged to about 5%, except beside narrow peaks and in dips. Those at the Fermi level are averaged over about 0.1 eV, so beside a steep edge they take in its tail.", "The rest of the states lies in shells that aren't named, such as most elements' outer s, or in no orbital, as between the atoms. Most metals' empty p shells aren't projected on, so their neighbours' counts and shares take in part of that weight.", "These states are calculated without spin–orbit coupling, which would split Au 5d."], "structure": {"cell": {"a": 4.36, "c": 6.374}, "sites": [["Ti", "2g", 0, 0.5, 0.2384], ["Ni", "1a", 0, 0, 0], ["Pd", "1c", 0.5, 0.5, 0.5], ["Au", "1b", 0.5, 0.5, 0], ["Au", "1d", 0, 0, 0.5], ["Al", "2g", 0, 0.5, 0.7546]], "relaxed_in": "r²SCAN", "starting_structure": "a calculated one from the Open Quantum Materials Database"}, "values": {"filled_shells": {"Ti 3d": {"electrons_per_atom": 2.9, "centre_eV": -2.26, "lower_mark_eV": -6.2, "upper_mark_eV": -0.2}, "Ni 3d": {"electrons_per_atom": 8.9, "centre_eV": -1.86, "lower_mark_eV": -2.8, "upper_mark_eV": -0.7}, "Pd 4d": {"electrons_per_atom": 9.3, "centre_eV": -3.62, "lower_mark_eV": -5.5, "upper_mark_eV": -1.9}, "Au 5d": {"electrons_per_atom": 9.5, "centre_eV": -5.9, "lower_mark_eV": -6.8, "upper_mark_eV": -3.8}, "Al 3p": {"electrons_per_atom": 2.7, "centre_eV": -3.75, "lower_mark_eV": -7.0, "upper_mark_eV": -0.7}}, "states_at_the_fermi_level_per_eV_per_atom": 0.58, "mean_states_per_eV_per_atom_in_ranges_from_the_fermi_level": {"−1.5 to 0 eV": 0.67, "−0.3 to 0 eV": 0.73, "0 to 0.3 eV": 0.43, "0 to 1.5 eV": 0.93}, "shares_at_the_fermi_level_percent": {"Ti 3d": 53, "Al 3p": 13, "Ni 3d": 13, "Au 5d": 6, "Pd 4d": 6, "the rest": 8}, "states_at_the_fermi_level_per_eV_per_atom_of_its_element": {"Ti 3d": 1.22, "Ni 3d": 0.6, "Pd 4d": 0.27, "Au 5d": 0.15, "Al 3p": 0.3}}, "ground_state": {"method": "r²SCAN", "program": "our DFT code", "energy_above_hull_meV_per_atom": 95, "magnetic_order": "none"}, "notes_on_the_results": {"notes": ["Within 1.5 eV of the Fermi level the density of states, per eV and atom and averaged over about 0.1 eV, is highest (1.80) at +1.05 eV. It stays above half of that from +0.73 to +1.43 eV. Within 1.5 eV of the Fermi level it is lowest (0.33) at the lower end of that range."]}, "run_times": {"this_property": ["Our DFT code, r²SCAN single point with density of states (8 atoms, 384 k-points, 2,475-point k-mesh for the density of states): 20 s on 16 vCPUs (AMD EPYC)."]}}